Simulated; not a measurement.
{"formula": "SrAgCu2F8", "space_group": "I-4", "property": "electric field gradients and quadrupole couplings", "method": {"name": "r²SCAN+U (U = 3 eV on Cu)", "program": "dft", "known_error": "In our tests on 74 crystals, none a known magnet or with a U, 83 quadrupole couplings lay typically 10% from the measured ones, but small ones can be far off, and in four salts with nearly degenerate d orbitals Fe's Mössbauer splittings were mostly 1.6 to 3 times too large."}, "notes": ["The gradients are for atoms at rest. Vzz is the tensor's principal value of largest size. A coupling is the size of eQVzz/h, for the isotope's tabulated quadrupole moment Q (Stone, IAEA, INDC(NDS)-0833, 2021). A site's number counts its element's sites in the structure's order.", "The gradients are those of the magnetic state, whose order, uneven filling of the orbitals or slight distortion can give a site a gradient or an asymmetry that the structure's symmetry forbids. Where it makes a site's atoms differ, the largest is given. An NQR line leaves out the hyperfine field of that order, which would split it.", "The remaining notes are on the crystal's structure and ground state.", "r²SCAN+U can choose the wrong magnetic order, or give one to a crystal that really has none.", "Where Cu is beyond divalent, the gap and the moments can be false: r²SCAN with a U gave both to LaCuO₃, whose films are paramagnetic metals (Wang et al., arXiv:2504.07369, 2025)."], "caution": "The crystal's structure or ground state is in some doubt; see the notes after the results.", "values": {"sites": {"Ag": {"Vzz_1e21_V_per_m2": -29.9, "asymmetry": 0.0}, "Sr": {"Vzz_1e21_V_per_m2": 8.01, "asymmetry": 0.0, "isotope": "87Sr", "quadrupole_coupling_size_MHz": 59.1, "highest_NQR_line_MHz": 9.85}, "Cu1": {"Vzz_1e21_V_per_m2": -17.9, "asymmetry": 0.0, "Vzz_axis": "along c", "isotope": "63Cu", "quadrupole_coupling_size_MHz": 95.0, "highest_NQR_line_MHz": 47.5}, "Cu2": {"Vzz_1e21_V_per_m2": -18.1, "asymmetry": 0.0, "Vzz_axis": "along c", "isotope": "63Cu", "quadrupole_coupling_size_MHz": 96.4, "highest_NQR_line_MHz": 48.2}, "F1": {"Vzz_1e21_V_per_m2": 8.63, "asymmetry": 0.33}, "F2": {"Vzz_1e21_V_per_m2": 13.4, "asymmetry": 0.46}}}, "structure": {"cell": {"a": 5.506, "c": 10.65}, "sites": [["Ag", "2a", 0, 0, 0], ["Sr", "2c", 0, 0.5, 0.25], ["Cu", "2b", 0, 0, 0.5], ["Cu", "2d", 0, 0.5, 0.75], ["F", "8g", 0.1346, 0.2036, 0.8], ["F", "8g", 0.1663, 0.7095, 0.4577]], "relaxed_in": "r²SCAN+U (U = 3 eV on Cu)", "starting_structure": "a calculated one from the Alexandria database"}, "ground_state": {"method": "r²SCAN+U", "program": "dft", "energy_above_hull_meV_per_atom": 115, "magnetic_order": "ferrimagnetic", "kind_of_order_is_decided_in_this_method": false}, "notes_on_the_results": {"notes": ["By Löwdin's projections, Cu1's d orbitals hold 9.15 electrons, and dxy + dx²−y² − (dxz + dyz)/2 − dz² is −0.75, with z along the axis of Vzz; Cu2's d orbitals hold 9.16 electrons, and dxy + dx²−y² − (dxz + dyz)/2 − dz² is −0.76, with z along the axis of Vzz. These counts move charge from anions to cations, so they compare only between sites with like neighbours, and to about 0.03 electron. A positive imbalance makes Vzz more positive, but uneven p orbitals, which aren't counted, often outweigh it.", "The remaining notes are on the crystal's structure and ground state.", "The magnetic order is undecided, since the lowest states are too close to rank with confidence.", "The electrons with a U may settle in several states, and this is the lowest that a search found in this cell.", "The crystal has moments on Ag, which has no U, and in our tests on such compounds the gap in r²SCAN+U was typically a third of HSE06's."]}, "run_times": {"this_property": ["r²SCAN+U single point with electric field gradients (12 atoms, 256 k-points, spin-polarised): 1.7 min on 4 vCPUs (AMD EPYC).", "r²SCAN+U single point (12 atoms, 256 k-points, spin-polarised): 1.9 min on 4 vCPUs (AMD EPYC).", "Together these used 14 vCPU-minutes."]}}